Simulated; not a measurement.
{"formula": "TiTe2", "space_group": "P-3m1", "property": "the band gap in LAK, TASK, mTASK or HLE17, semilocal stand-ins for a hybrid", "method": {"name": "a meta-GGA made for gaps, starting from the crystal as relaxed in r²SCAN+rVV10", "program": "VASP 6.6.1", "settings": {"functional": "TASK"}, "run_in": "TASK", "in_general": "Each meta-GGA is self-consistent on the ground state's structure and magnetic order, without spin–orbit coupling. Against measured gaps, our mean signed errors for s–p semiconductors and for insulators over 4.5 eV were: TASK +0.1 and −0.5 eV, mTASK +0.4 and +0.5, LAK −0.2 and −2.4, HLE17 −0.3 and −1.7, and r²SCAN −0.6 and −2.5. All were low for oxides with empty d shells, and TASK averaged −0.7 in oxides and fluorides. VASP gives the levels, and our own scripts find the band edges. Any check in GPAW calls Libxc through a wrapper of our own for LAK and HLE17, and makes some of its PAW files afresh."}, "structure": {"cell": {"a": 3.78, "c": 6.622}, "sites": [["Ti", "1a", 0, 0, 0], ["Te", "2d", "1/3", "2/3", 0.2565]], "relaxed_in": "r²SCAN+rVV10", "starting_structure": "a measured one from the Crystallography Open Database"}, "values": {"band_gap_in_TASK_in_eV": 0, "excess_of_the_least_direct_gap_over_the_band_gap_in_TASK_in_eV": null}, "notes_on_the_results": {"notes": ["Band gap in TASK, by VASP, on the structure that r²SCAN+rVV10 gave: none, as the valence and conduction bands overlap, by at least 0.55 eV. It was run without spin, as the ground state has no moments, so a gap that needs moments, as a Mott insulator's does, would be missed.", "Band gap in r²SCAN+rVV10 itself, by our DFT code in the ground state: none, as the valence and conduction bands overlap, by at least 0.59 eV."]}, "run_times": {"this_calculation": ["VASP, TASK ground state and band-edge search (3 atoms, 320 k-points): 75 s on 16 vCPUs (AMD EPYC)."]}}